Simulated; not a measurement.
{"formula": "Sr3Ti2O7", "space_group": "I4/mmm", "property": "the band gap in LAK, TASK, mTASK or HLE17, semilocal stand-ins for a hybrid", "method": {"name": "a meta-GGA made for gaps, starting from the crystal as relaxed in r²SCAN", "program": "VASP 6.6.1", "settings": {"functional": "TASK"}, "run_in": "TASK", "in_general": "Each meta-GGA is self-consistent on the ground state's structure and magnetic order, without spin–orbit coupling. In our tests against measured gaps, mean errors for s–p semiconductors and wide-gap insulators were: TASK +0.1 and −0.5 eV, mTASK +0.4 and +0.5, LAK −0.2 and −2.4, HLE17 −0.3 and −1.7, and r²SCAN −0.6 and −2.5. All were low for oxides with empty d shells, and TASK averaged −0.7 in oxides and fluorides. VASP gives the levels, and our own scripts find the band edges. Any check in GPAW calls Libxc through a wrapper of our own for LAK and HLE17, and makes some of its PAW files afresh."}, "structure": {"cell": {"a": 3.902, "c": 20.343}, "sites": [["Sr", "2a", 0, 0, 0], ["Sr", "4e", 0, 0, 0.1843], ["Ti", "4e", 0, 0, 0.4024], ["O", "2b", 0, 0, 0.5], ["O", "4e", 0, 0, 0.3064], ["O", "8g", 0, 0.5, 0.0961]], "relaxed_in": "r²SCAN", "starting_structure": "a measured one from the Crystallography Open Database"}, "values": {"band_gap_in_TASK_in_eV": 2.74, "excess_of_the_least_direct_gap_over_the_band_gap_in_TASK_in_eV": 0.26}, "notes_on_the_results": {"notes": ["Band gap in TASK, by VASP, on the structure that r²SCAN gave: 2.74 eV, indirect, from the zone-boundary point k = (0.5, 0.5, 0) to Γ. The least direct gap is 3.00 eV, at Γ. Here k is in the reciprocal axes of the conventional cell.", "Band gap in r²SCAN itself, by our DFT code in the ground state: 2.35 eV, indirect, from the zone-boundary point k = (0.5, 0.5, 0) to Γ."]}, "run_times": {"this_calculation": ["VASP, TASK ground state and band-edge search (12 atoms, 64 k-points): 3.1 min on 16 vCPUs (AMD EPYC)."]}}